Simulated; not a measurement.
{"formula": "RhH", "space_group": "Fm-3m", "property": "Bader charges", "method": {"name": "r²SCAN, with Bader's analysis of the density", "program": "our DFT code", "known_error": "In our tests on over 100 crystals, our DFT code's and VASP's mean charges of an element differed by 0.01 e in the median, and by about 0.3 e at most, in perchlorates, where our DFT code's match a calculation with all the electrons."}, "notes": ["A Bader charge is not an oxidation state: in a salt it's usually smaller, and in an alloy it also counts how the atoms share the space.", "Our own script averages the atoms' charges, and gives any maximum of the density on a bond between two like atoms of a non-metal or metalloid to those atoms.", "Electrons between the atoms, as in an electride, count as an atom's unless the density has a maximum there.", "The remaining notes are on the crystal's structure and ground state.", "r²SCAN can give a metal moments that are too large, or that the real one lacks, and can choose the wrong order."], "caution": "The crystal's structure or ground state is in some doubt; see the notes after the results.", "structure": {"cell": {"a": 4.02}, "sites": [["Rh", "4a", 0, 0, 0], ["H", "4b", 0.5, 0.5, 0.5]], "relaxed_in": "r²SCAN", "starting_structure": "a calculated one from the Materials Project"}, "values": {"mean_charges_e": {"Rh": 0.12, "H": -0.12}, "mean_basin_volumes_Å3": {"Rh": 13.5, "H": 2.7}}, "ground_state": {"method": "r²SCAN", "program": "our DFT code", "energy_above_hull_meV_per_atom": 73, "magnetic_order": "ferromagnetic"}, "notes_on_the_results": {"notes": ["The remaining notes are on the crystal's structure and ground state.", "The ground state leaves out spin–orbit coupling, which is strong on Rh, and can change or remove the moments, and with them the order and any gap."]}, "run_times": {"this_property": ["Our DFT code, r²SCAN single point with Bader charges (2 atoms, 23×23×23 k-mesh, spin-polarised): 10 s on 4 vCPUs (AMD EPYC)."]}}